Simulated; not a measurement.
{"conductor": "Ru (hcp)", "boundary": "(21-33) twin boundary", "disorientation_deg": 67, "series": ["The resistance of grain boundaries in Ru (hcp): twins by 180° about the boundary's normal", "The resistance of the (21-33) twin boundary in hcp conductors"], "method": "Landauer transmission at zero bias between two semi-infinite perfect crystals, from plane-wave PAW DFT in our DFT code, in r²SCAN, PBEsol and LAK (the meta-GGA of Lebeda, Aschebrock and Kümmel), all on one structure. The junction's potential comes from a slab of 128 atoms, with about 15 Å or more of each crystal, k-points that span 38 Å or more, a Gaussian smearing of 0.1 eV and no search for lower electronic states. The program then solved that slab again with Fermi–Dirac occupations at 300 K, on k-points that it chose for an error of 1% in the resistance (192 inequivalent ones in r²SCAN, where the table of runs counts the first run's). Each crystal's potential comes from a bulk run of its own. The plane waves fade out smoothly around 450 eV in r²SCAN, 360 eV in PBEsol and 570 eV in LAK. The conductance per area, G, is averaged over the electrons' energies at 300 K, with the atoms at rest, and is summed over 404 inequivalent k-points in r²SCAN, which the program refined. With G₁ and G₂ the perfect crystals' ballistic conductances, the specific resistance is 1/G − (1/G₁ + 1/G₂)/2, a formula that takes the arriving electrons' directions to be randomised. 1 fΩ m² is 10⁻¹⁵ Ω m².", "structure_found_by": "The clean boundary is flat, ordered and at 0 K. 671 trials on interatomic potentials, ranked by the learned potential PET-MAD, proposed its forms. r²SCAN relaxed the best in a periodic bicrystal, whose boundaries are about 12 Å apart, and this is the lowest that ended soundly, or the simplest that ties with it. It was then set between two perfect crystals at r²SCAN's lattice, which were held at the offset of that bicrystal's grains, and r²SCAN relaxed the 18 Å between them again, in a slab with about 7 Å or more of each.", "tests": "On 15 ordered grain boundaries in 11 conductors, 25 Å of each crystal in the slab changed the resistance by at most 0.5%. Relaxing a region about 10 Å thicker around each of those boundaries changed its resistance by at most 2%. As a second code, SIESTA with TBtrans repeated 200 of our smaller ordered boundaries in PBEsol, on the same structures and by the same formula. Of those, 95 had a guest, and 183 were drawn at random. It gave no result on 2 more. Our DFT code's whole resistance differed from SIESTA's by a median 1.3%, and by at most 20%.", "lab_check": "This method missed its lab check. As a share of what measured polycrystals show for each boundary crossed, which is itself uncertain by up to twofold, the median resistance of clean coincidence boundaries was about 90% in Al, 20% in Cu and 20% in Ni. Against less certain measurements it was about 50% in Au and 80% in Mo. Aluminium's coherent twin resisted 9 times as much as in its one measurement, in each of two programs. Earlier studies by this method missed too, as real boundaries in bulk metals resisted more than the calculated ones.", "results": {"r²SCAN": {"specific_resistance_fOhm_m2": 0.626, "conductance_per_fOhm_m2": 0.816, "perfect_crystal's_ballistic_conductance_per_fOhm_m2": 1.67, "percent_of_channels_reflected": 51.1, "program's_estimate_of_the_k_sum's_error_in_the_conductance_percent": 0.8}, "PBEsol": {"specific_resistance_fOhm_m2": 0.629, "conductance_per_fOhm_m2": 0.8124, "perfect_crystal's_ballistic_conductance_per_fOhm_m2": 1.66, "percent_of_channels_reflected": 51.1, "program's_estimate_of_the_k_sum's_error_in_the_conductance_percent": 0.8}, "LAK": {"specific_resistance_fOhm_m2": 0.628, "conductance_per_fOhm_m2": 0.8157, "perfect_crystal's_ballistic_conductance_per_fOhm_m2": 1.67, "percent_of_channels_reflected": 51.3, "program's_estimate_of_the_k_sum's_error_in_the_conductance_percent": 0.8}}, "range_across_methods_as_percent_of_their_mean": 0.4, "resistivity_that_one_such_boundary_across_a_line_every_10_nm_would_add_uOhm_cm": {"r²SCAN": 6.26, "PBEsol": 6.29, "LAK": 6.28}, "copper_calculated_likewise": {"boundary": "Σ5 (210)[001] symmetric tilt boundary", "specific_resistance_fOhm_m2": {"r²SCAN": 0.142, "PBEsol": 0.14, "LAK": 0.146}, "this_boundary's_over_that": {"r²SCAN": 4.4, "PBEsol": 4.5, "LAK": 4.3}}, "the_boundary": {"about": "In r²SCAN, for the clean boundary in the periodic bicrystal. A bond joins atoms within 3.24 Å. An atom is disturbed if its neighbours lie, as a root mean square, over a tenth of the shortest bond from their places in either grain.", "lattice_constants_A": [2.704, 2.704, 4.262], "energy_J_m2": 1.919, "excess_volume_A3_per_A2": 0.26, "repeat's_area_A2": 35.9, "the_boundary's_plane_is": "no mirror or glide plane", "disturbed_atoms_per_nm2": 33.4, "net_bonds_missing_per_nm2": 16.7, "shortest_distances_A": {"bicrystal": {"Ru–Ru": 2.44}, "bulk": {"Ru–Ru": 2.64}}}, "its_electrons": {"method": "r²SCAN", "percent_reflected_at_0.15_eV_below_the_Fermi_level_at_it_and_0.15_eV_above": [51, 51, 51], "least_and_most_Bader_charge_e": {"between_the_crystals": {"Ru": [-0.03, 0.02]}, "in_the_lower_crystal": {"Ru": 0.0}}}, "structure": {"repeat_in_the_plane_A": [[5.0477, 0.0, 0.0], [0.7243, 7.1176, 0.0]], "lower_crystal": {"fills_the_heights_below_A": 2.926, "vectors_A": [[-5.0477, 0.0, 0.0], [-0.7243, -7.1176, 0.0], [0.7243, 2.4946, 0.7513]], "atoms_A": [["Ru", 3.021, 4.325, 4.867], ["Ru", 1.221, 2.967, 6.244]]}, "atoms_between_A": [["Ru", 4.104, 0.106, 3.243], ["Ru", 2.304, 6.455, 3.371], ["Ru", 4.825, 2.599, 3.982], ["Ru", 2.298, 1.828, 4.111], ["Ru", 5.554, 5.101, 4.748], ["Ru", 3.033, 4.324, 4.866], ["Ru", 0.515, 0.473, 5.507], ["Ru", 3.759, 6.828, 5.636], ["Ru", 1.216, 2.965, 6.218], ["Ru", 3.737, 2.186, 6.347], ["Ru", 1.952, 5.473, 6.998], ["Ru", 4.48, 4.695, 7.113], ["Ru", 1.98, 0.835, 7.808], ["Ru", 4.499, 0.076, 7.921], ["Ru", 2.67, 3.331, 8.409], ["Ru", 5.177, 2.543, 8.57], ["Ru", 3.424, 5.849, 9.294], ["Ru", 0.903, 5.056, 9.367], ["Ru", 3.418, 1.172, 10.134], ["Ru", 0.886, 0.395, 10.307], ["Ru", 4.1, 3.718, 10.6], ["Ru", 1.577, 2.875, 10.666], ["Ru", 4.862, 6.108, 11.574], ["Ru", 2.302, 5.358, 11.615], ["Ru", 3.152, 2.708, 12.655], ["Ru", 0.578, 3.589, 12.772], ["Ru", 2.409, 0.264, 13.118], ["Ru", 4.93, 0.989, 13.268], ["Ru", 2.412, 4.861, 14.087], ["Ru", 4.911, 5.684, 14.132], ["Ru", 1.655, 2.363, 14.801], ["Ru", 4.189, 3.158, 14.957], ["Ru", 1.685, 7.009, 15.446], ["Ru", 3.488, 0.666, 15.597], ["Ru", 0.963, 4.523, 16.277], ["Ru", 3.493, 5.301, 16.408], ["Ru", 0.223, 2.019, 17.035], ["Ru", 2.742, 2.793, 17.166], ["Ru", 5.29, 6.654, 17.764], ["Ru", 2.04, 0.302, 17.879], ["Ru", 4.555, 4.15, 18.53], ["Ru", 2.031, 4.925, 18.649], ["Ru", 3.832, 1.655, 19.277], ["Ru", 1.307, 2.43, 19.405], ["Ru", 3.832, 6.281, 20.017], ["Ru", 1.311, 7.05, 20.147], ["Ru", 3.105, 3.787, 20.778], ["Ru", 0.581, 4.556, 20.905]], "upper_crystal": {"fills_the_heights_above_A": 21.216, "vectors_A": [[5.0477, 0.0, 0.0], [0.7243, 7.1176, 0.0], [-0.7243, -2.4946, 0.7513]], "atoms_A": [["Ru", 2.751, 2.793, 17.147], ["Ru", 4.551, 4.151, 18.524]]}}, "run_times": ["r²SCAN relaxation between two leads, in our DFT code (84 atoms): 12 s on one H200.", "r²SCAN transmission in our DFT code (128 atoms): 418 s on one H100.", "PBEsol transmission in our DFT code (128 atoms): 278 s on one H200.", "LAK transmission in our DFT code (128 atoms): 510 s on one H200."]}